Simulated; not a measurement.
{"formula": "TiSn3O8", "space_group": "Immm", "property": "point defect", "of": {"defect": "interstitial H"}, "method": {"name": "DD-RSH-CAM supercell at one k-point, with the atoms relaxed from where r²SCAN left them after a search in PBEsol, and corrected for its size, with r²SCAN's changes of energy in a larger supercell of 252 atoms", "program": "Our DFT code for the hybrid's energies, with VASP 6.6.1 for the search and the defect's orbitals, our DFT code for the band gap and the permittivities, and pydefect 0.10.1 for the correction", "known_error": "This sort of defect wasn't checked systematically, but donors' levels deeper than 0.1 eV were 0.4 eV from measured ones on average, and anion vacancies' 0.2 eV; those tests had no larger supercell and no relaxation in the hybrid. Those checks against measurement, and any on this hybrid's levels in the notes, took its energies from VASP, and weren't repeated with our DFT code's, which are used here."}, "notes": ["Charges from +1 to −1 were calculated, in a supercell of 96 atoms whose images lie 11.3 Å apart. There, at one mean-value k-point, away from Γ, VASP relaxed 16 defect structures with PBEsol, and then, with r²SCAN, the best at each charge that the defect held. A relaxation stops, often at its first step in the second functional, once it is predicted to gain under 4 meV more in the first or 8 meV in the second, and that gain is counted. One that runs out of steps may have up to 50 meV left. The size correction (after Kumagai and Oba) uses a static permittivity of 19 to 23 by axis.", "Only its likeliest places were calculated, so a lower one may have been missed. Only the nearest neighbours are listed, so longer bonds may be left out.", "The remaining notes are on the crystal's structure and ground state.", "The gap in r²SCAN is typically 20 to 30% too narrow, by our tests."], "values": {"host_band_gap_eV": 4.92, "stable_charges": [1, 0], "further_charges_may_be_stable": true, "transition_levels": [{"charges": "+1/0", "above_valence_band_eV": 3.73, "below_conduction_band_eV": 1.2}], "capture_of_a_carrier": {"charge_before": 0, "captures": "hole", "zero_phonon_line_eV": 3.73, "relaxation_energy_eV": 1.06, "mean_phonon_energy_meV": 79, "huang_rhys_factor": null, "classical_barrier_to_nonradiative_capture_eV": null, "emission_peak_if_radiative_eV": 2.67, "emission_width_at_300_K_eV": 0.71}}, "structure": {"cell": {"a": 6.291, "b": 6.669, "c": 6.681}, "sites": [["Ti", "2a", 0, 0, 0], ["Sn", "2b", 0, 0.5, 0.5], ["Sn", "4f", 0.2492, 0.5, 0], ["O", "4g", 0, 0.2997, 0], ["O", "4h", 0, 0.1964, 0.5], ["O", "8m", 0.2392, 0, 0.1906]], "relaxed_in": "r²SCAN", "starting_structure": "an ordered model of a disordered alloy, made by putting other elements into a structure from the Materials Project or the Crystallography Open Database and relaxing it with the learned potential PET-OMat"}, "ground_state": {"method": "r²SCAN", "program": "our DFT code", "energy_above_hull_meV_per_atom": 28, "magnetic_order": "none"}, "notes_on_the_results": {"notes": ["VASP then relaxed the perfect cell and three of the defect's structures in DD-RSH-CAM, on the same lattice. The perfect cell's atoms moved by up to 0.01 Å, which gained 0.06 eV, and the defect's structures were given the same moves beforehand. The valence-band top is the perfect cell's highest level, moved by r²SCAN's step from its k-point to the true top. The gap of 4.92 eV is DD-RSH-CAM's by our DFT code on r²SCAN's structure, plus the 0.03 eV by which relaxing widened it at the cell's k-point. These values leave out spin–orbit coupling, which hardly changes the ground state's gap. DD-RSH-CAM's share of exact exchange falls from 100% at short range to 22% at long range, which is the inverse of the crystal's electronic permittivity, and is half way between at 0.3 Å. Where a band edge is made of d levels whose shell isn't full, DD-RSH-CAM's gap can be far too wide: by 1 to 3 eV in the monoxides from MnO to NiO (Liu et al., 2020, J. Phys.: Condens. Matter 32, 015502). In our tests it is 0.7 eV too wide in TiO₂, whose shell is empty, and in LiCoO₂, whose cobalt has no moment, it is 6.5 eV where HSE06 gives 4.2. Our DFT code then relaxed each of VASP's DD-RSH-CAM supercells further, with its own PAW files, starting from VASP's spins, and sought no other spin. The hybrid's structures, energies and forces, the potentials for its size corrections and the perfect cell's moves, gain and levels are all our DFT code's. VASP's runs give only the shapes and heights of the defect's orbitals, which decide whether a state counts, and the atoms' shares of the spin.", "With r²SCAN, VASP also relaxed the states that are stable or nearly so in a larger supercell, of 252 atoms whose images lie 14.8 Å apart, and corrected them likewise. That changed their energies by −0.01 eV at +1 and −0.01 eV at 0. DD-RSH-CAM wasn't run in that cell, and its energies at those charges are given the same changes.", "As the Fermi level rises through the gap, the defect's charge goes from +1 to 0. (+1/0) lies 3.73 eV above the valence-band top and 1.20 eV below the conduction-band bottom. No negative state was found to be stable in the gap (but no starting structure put a second electron into the first one's distortion).", "Counting from the valence-band top, the study from r²SCAN's energies, in HSE06's gap of 3.8 eV, has (+1/0) at 3.10 eV. That puts (+1/0) 0.66 eV below HSE06's conduction-band bottom. That study's energy at a charge of 0 isn't plain r²SCAN's, whose self-interaction tends to spread a carrier. The trapped electron's energy is taken from its orbital, as calculated in the same structure without that carrier.", "At a charge of +1, it has 1 O at 0.96 Å. At a charge of 0, with one unpaired electron and 91% of the atoms' spin on one Ti, it has 1 O at 0.96 Å.", "With self-interaction taken out, the study in r²SCAN traps an electron 0.66 eV from the conduction-band bottom, at a charge of 0. Methods can differ by half an eV or more on such a carrier, even on one structure.", "At a charge of 0 the defect can capture a hole from the valence-band top, which frees 3.73 eV. The atoms then move, by 1.5 amu^½ Å in mass-weighted distance, and give 1.06 eV to phonons, so the emission peaks at 2.67 eV. Of that relaxation, 0.29 eV is the correction for the cell's size, mostly for the ions' polarisation beyond it. The motion and its forces are only those within the cell. By the forces that set off that motion, the phonons' mean energy is 79 meV. That makes the band 0.68 eV wide at half its height in the cold, and 0.71 eV at 300 K. The classical barrier to capture and the Huang–Rhys factor are too sensitive to the small forces that were left on the initial structure to be given. Any error in DD-RSH-CAM's gap passes into these energies. Stiff modes rule the phonons' mean energy, so a Huang–Rhys factor made from it would be a lower bound. This hybrid's light wasn't checked against measurement."]}, "run_times": {"this_property": ["Our DFT code, r²SCAN DFPT permittivity and Born charges with their ground state (12 atoms, 108 k-points, further k-points of its own for the field's response): 11 s on 16 vCPUs (AMD EPYC).", "Our DFT code, RPA@r²SCAN dielectric matrix at one q-point with its ground state (12 atoms, 4 k-points, 1,258 empty bands, 150 eV screening cutoff): 16 s on 16 vCPUs (AMD EPYC).", "Our DFT code, DD-RSH-CAM single point (12 atoms, 4×4×4 k-mesh): 15 s on 16 vCPUs (AMD EPYC).", "Our DFT code, DD-RSH-CAM's screened stand-in single point with band energies (12 atoms, 4×4×4 k-mesh, bands at 1 k-point): 26 s on 16 vCPUs (AMD EPYC).", "Our DFT code, r²SCAN single point (12 atoms, 4×4×4 k-mesh): 6 s on 4 vCPUs (Intel Xeon Platinum 8375C).", "Our DFT code, HSE06 single point with band energies (12 atoms, 4×4×4 k-mesh, bands at 1 k-point): 25 s on 16 vCPUs (Intel Xeon).", "Our DFT code, r²SCAN single point with band energies (12 atoms, 5×5×5 k-mesh, bands at 4 k-points): 8 s on 4 vCPUs (Intel Xeon 6975P-C).", "Our DFT code, r²SCAN DFPT Γ-point phonons, permittivity and Born charges with their ground state (12 atoms, 108 k-points, further k-points of its own for the field's response): 29 s on 16 vCPUs (Intel Xeon).", "pydefect, finite-size charge corrections, 29 runs: 2 to 3 s each on 4 vCPUs, summing to 63 s.", "pydefect, finite-size charge corrections, 3 runs: 2 to 3 s each on 16 vCPUs (AMD EPYC), summing to 8 s.", "Our DFT code, DD-RSH-CAM single point of a supercell, 2 runs (1 k-point): 1.7 min (97 atoms) and 4.8 min (96 atoms) on 16 vCPUs (Intel Xeon).", "Our DFT code, DD-RSH-CAM further relaxation of a supercell's atoms, 4 runs (1 k-point): from 7.8 min (96 atoms, 2 steps) to 68 min (97 atoms, spin-polarised, 3 steps) on 16 vCPUs (Intel Xeon), summing to 1.7 h.", "Its runs, timed or not, include those on the perfect crystal, and the semilocal search for the defect's structures."]}}